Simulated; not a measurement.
{"series": "Core levels after adsorption of RuCp2 on Ru(0001)", "what_changes": "how the surface is ended", "about": "These values are gathered from the members' own records, and the series may have further members that aren't given here. A pair of members is compared in the methods that have both. The methods disagree on it if two put it in opposite orders, each by more than any stated margin, and it's otherwise too close to tell if one is within that margin. Signs are counted likewise. A percentage is null where the mean size is within the margin. Agreement between methods doesn't show that they're right.", "quantities": [{"quantity": "Ru 3d5/2 binding energy from the Fermi level, in eV", "methods_and_checks": ["Plane-wave PAW DFT in VASP 6.6.1, as the difference of total energies with and without a core hole, corrected on a surface for the hole's periodic images. Each functional takes the same structure, which r²SCAN+rVV10 in our DFT code relaxed, mostly from a learned potential's proposal. Each element's binding energies are tied to one measured line, so the functionals' agreement on their size shows little, and it's their changes between members that test them. The runs have a frozen core, and on our test molecules r²SCAN's 2p shifts of Al, Si, P and S were on average 6 to 7% larger than all-electron PySCF's, by up to 0.6 eV, and some metals' were off by as large a share or more. A small shift whose initial- and final-state parts nearly cancel can be off by a larger one. A member with unlike atoms of an element gives the sort that its note names. Unless the quantity names an element, that atom can be of another element from one member to the next, as the one that binds comes first. Outside metals each face has its own zero, its vacuum level, so a change of binding energy between faces includes that of their potentials, and spectra wouldn't show it as it stands. Members can differ in their site and coverage, and their own records have the known errors."], "members": [{"member": "bare Ru(0001)", "note": "3d5/2 of Ru in RuCp2, bonded to H and 6 C, and to 3 Ru of the surface; its own record has a doubt; its sort is unchecked against measurements", "r²SCAN": 279.91, "RPBE": 279.88, "PBEsol": 279.88}, {"member": "Ru(0001), with a quarter layer of O in hcp hollows (2×2)", "note": "3d5/2 of Ru in RuCp2, bonded to 10 C; its sort is unchecked against measurements", "r²SCAN": 280.23, "RPBE": 280.21, "PBEsol": 280.1}], "agreement": {"margin": 0.1, "all methods": {"on_each_member's_sign": {"agree": 2, "disagree": 0}, "on_each_pair's_order": {"agree": 1, "disagree": 0}}, "RPBE against r²SCAN": {"on_each_member's_sign": {"agree": 2, "disagree": 0}, "on_each_pair's_order": {"agree": 1, "disagree": 0}, "mean_difference": -0.025, "mean_absolute_difference_as_percent_of_the_mean_size": 0.0, "mean_absolute_difference_in_changes_between_members_as_percent_of_their_mean_size": 3.1}, "PBEsol against r²SCAN": {"on_each_member's_sign": {"agree": 2, "disagree": 0}, "on_each_pair's_order": {"agree": 1, "disagree": 0}, "mean_difference": -0.08, "mean_absolute_difference_as_percent_of_the_mean_size": 0.0, "mean_absolute_difference_in_changes_between_members_as_percent_of_their_mean_size": 31.2}}}, {"quantity": "shift from free RuCp2's Ru bonded to 10 C, in eV", "methods_and_checks": ["Plane-wave PAW DFT in VASP 6.6.1, as the difference of total energies with and without a core hole, corrected on a surface for the hole's periodic images. Each functional takes the same structure, which r²SCAN+rVV10 in our DFT code relaxed, mostly from a learned potential's proposal. Each element's binding energies are tied to one measured line, so the functionals' agreement on their size shows little, and it's their changes between members that test them. The runs have a frozen core, and on our test molecules r²SCAN's 2p shifts of Al, Si, P and S were on average 6 to 7% larger than all-electron PySCF's, by up to 0.6 eV, and some metals' were off by as large a share or more. A small shift whose initial- and final-state parts nearly cancel can be off by a larger one. A member with unlike atoms of an element gives the sort that its note names. Unless the quantity names an element, that atom can be of another element from one member to the next, as the one that binds comes first. Outside metals each face has its own zero, its vacuum level, so a change of binding energy between faces includes that of their potentials, and spectra wouldn't show it as it stands. Members can differ in their site and coverage, and their own records have the known errors."], "members": [{"member": "bare Ru(0001)", "note": "3d5/2 of Ru in RuCp2, bonded to H and 6 C, and to 3 Ru of the surface; counted from free RuCp2's Ru bonded to 10 C; its own record has a doubt; its sort is unchecked against measurements", "r²SCAN": -0.81, "RPBE": -0.91, "PBEsol": -0.66}, {"member": "Ru(0001), with a quarter layer of O in hcp hollows (2×2)", "note": "3d5/2 of Ru in RuCp2, bonded to 10 C; counted from free RuCp2's Ru bonded to 10 C; its sort is unchecked against measurements", "r²SCAN": -0.32, "RPBE": -0.43, "PBEsol": -0.32}], "agreement": {"margin": 0.1, "all methods": {"on_each_member's_sign": {"agree": 2, "disagree": 0}, "on_each_pair's_order": {"agree": 1, "disagree": 0}}, "RPBE against r²SCAN": {"on_each_member's_sign": {"agree": 2, "disagree": 0}, "on_each_pair's_order": {"agree": 1, "disagree": 0}, "mean_difference": -0.105, "mean_absolute_difference_as_percent_of_the_mean_size": 18.6, "mean_absolute_difference_in_changes_between_members_as_percent_of_their_mean_size": 2.0}, "PBEsol against r²SCAN": {"on_each_member's_sign": {"agree": 2, "disagree": 0}, "on_each_pair's_order": {"agree": 1, "disagree": 0}, "mean_difference": 0.075, "mean_absolute_difference_as_percent_of_the_mean_size": 13.3, "mean_absolute_difference_in_changes_between_members_as_percent_of_their_mean_size": 30.6}}}, {"quantity": "C 1s binding energy from the Fermi level, in eV", "methods_and_checks": ["Plane-wave PAW DFT in VASP 6.6.1, as the difference of total energies with and without a core hole, corrected on a surface for the hole's periodic images. Each functional takes the same structure, which r²SCAN+rVV10 in our DFT code relaxed, mostly from a learned potential's proposal. Each element's binding energies are tied to one measured line, so the functionals' agreement on their size shows little, and it's their changes between members that test them. The runs have a frozen core, and on our test molecules r²SCAN's 2p shifts of Al, Si, P and S were on average 6 to 7% larger than all-electron PySCF's, by up to 0.6 eV, and some metals' were off by as large a share or more. A small shift whose initial- and final-state parts nearly cancel can be off by a larger one. A member with unlike atoms of an element gives the sort that its note names. Unless the quantity names an element, that atom can be of another element from one member to the next, as the one that binds comes first. Outside metals each face has its own zero, its vacuum level, so a change of binding energy between faces includes that of their potentials, and spectra wouldn't show it as it stands. Members can differ in their site and coverage, and their own records have the known errors."], "members": [{"member": "bare Ru(0001)", "note": "1s of C in RuCp2, bonded to H, 2 C and Ru, and to Ru of the surface; its own record has a doubt; its sort is unchecked against measurements", "r²SCAN": 284.26, "RPBE": 284.31, "PBEsol": 284.44}, {"member": "Ru(0001), with a quarter layer of O in hcp hollows (2×2)", "note": "1s of C in RuCp2, bonded to H, 2 C and Ru, and to Ru of the surface; its sort is unchecked against measurements", "r²SCAN": 284.5, "RPBE": 284.56, "PBEsol": 284.62}], "agreement": {"margin": 0.1, "all methods": {"on_each_member's_sign": {"agree": 2, "disagree": 0}, "on_each_pair's_order": {"agree": 1, "disagree": 0}}, "RPBE against r²SCAN": {"on_each_member's_sign": {"agree": 2, "disagree": 0}, "on_each_pair's_order": {"agree": 1, "disagree": 0}, "mean_difference": 0.055, "mean_absolute_difference_as_percent_of_the_mean_size": 0.0, "mean_absolute_difference_in_changes_between_members_as_percent_of_their_mean_size": 4.2}, "PBEsol against r²SCAN": {"on_each_member's_sign": {"agree": 2, "disagree": 0}, "on_each_pair's_order": {"agree": 1, "disagree": 0}, "mean_difference": 0.15, "mean_absolute_difference_as_percent_of_the_mean_size": 0.1, "mean_absolute_difference_in_changes_between_members_as_percent_of_their_mean_size": 25.0}}}, {"quantity": "shift from free RuCp2's C bonded to H, 2 C and Ru, in eV", "methods_and_checks": ["Plane-wave PAW DFT in VASP 6.6.1, as the difference of total energies with and without a core hole, corrected on a surface for the hole's periodic images. Each functional takes the same structure, which r²SCAN+rVV10 in our DFT code relaxed, mostly from a learned potential's proposal. Each element's binding energies are tied to one measured line, so the functionals' agreement on their size shows little, and it's their changes between members that test them. The runs have a frozen core, and on our test molecules r²SCAN's 2p shifts of Al, Si, P and S were on average 6 to 7% larger than all-electron PySCF's, by up to 0.6 eV, and some metals' were off by as large a share or more. A small shift whose initial- and final-state parts nearly cancel can be off by a larger one. A member with unlike atoms of an element gives the sort that its note names. Unless the quantity names an element, that atom can be of another element from one member to the next, as the one that binds comes first. Outside metals each face has its own zero, its vacuum level, so a change of binding energy between faces includes that of their potentials, and spectra wouldn't show it as it stands. Members can differ in their site and coverage, and their own records have the known errors."], "members": [{"member": "bare Ru(0001)", "note": "1s of C in RuCp2, bonded to H, 2 C and Ru, and to Ru of the surface; counted from free RuCp2's C bonded to H, 2 C and Ru; its own record has a doubt; its sort is unchecked against measurements", "r²SCAN": -0.78, "RPBE": -0.84, "PBEsol": -0.61}, {"member": "Ru(0001), with a quarter layer of O in hcp hollows (2×2)", "note": "1s of C in RuCp2, bonded to H, 2 C and Ru, and to Ru of the surface; counted from free RuCp2's C bonded to H, 2 C and Ru; its sort is unchecked against measurements", "r²SCAN": -0.37, "RPBE": -0.44, "PBEsol": -0.3}], "agreement": {"margin": 0.1, "all methods": {"on_each_member's_sign": {"agree": 2, "disagree": 0}, "on_each_pair's_order": {"agree": 1, "disagree": 0}}, "RPBE against r²SCAN": {"on_each_member's_sign": {"agree": 2, "disagree": 0}, "on_each_pair's_order": {"agree": 1, "disagree": 0}, "mean_difference": -0.065, "mean_absolute_difference_as_percent_of_the_mean_size": 11.3, "mean_absolute_difference_in_changes_between_members_as_percent_of_their_mean_size": 2.4}, "PBEsol against r²SCAN": {"on_each_member's_sign": {"agree": 2, "disagree": 0}, "on_each_pair's_order": {"agree": 1, "disagree": 0}, "mean_difference": 0.12, "mean_absolute_difference_as_percent_of_the_mean_size": 20.9, "mean_absolute_difference_in_changes_between_members_as_percent_of_their_mean_size": 24.4}}}, {"quantity": "shift from the substrate's own line, of a surface atom that the species has changed, in eV", "methods_and_checks": ["Plane-wave PAW DFT in VASP 6.6.1, as the difference of total energies with and without a core hole, corrected on a surface for the hole's periodic images. Each functional takes the same structure, which r²SCAN+rVV10 in our DFT code relaxed, mostly from a learned potential's proposal. Each element's binding energies are tied to one measured line, so the functionals' agreement on their size shows little, and it's their changes between members that test them. The runs have a frozen core, and on our test molecules r²SCAN's 2p shifts of Al, Si, P and S were on average 6 to 7% larger than all-electron PySCF's, by up to 0.6 eV, and some metals' were off by as large a share or more. A small shift whose initial- and final-state parts nearly cancel can be off by a larger one. A member with unlike atoms of an element gives the sort that its note names. Unless the quantity names an element, that atom can be of another element from one member to the next, as the one that binds comes first. Outside metals each face has its own zero, its vacuum level, so a change of binding energy between faces includes that of their potentials, and spectra wouldn't show it as it stands. Members can differ in their site and coverage, and their own records have the known errors."], "members": [{"member": "bare Ru(0001)", "note": "3d5/2 of surface Ru bonded to 9 Ru, and to C and Ru of the species; its own record has a doubt; its sort is unchecked against measurements", "r²SCAN": -0.16, "RPBE": -0.14, "PBEsol": -0.13}, {"member": "Ru(0001), with a quarter layer of O in hcp hollows (2×2)", "note": "3d5/2 of surface Ru bonded to H and 9 Ru, and to C of the species; its sort is unchecked against measurements", "r²SCAN": -0.4, "RPBE": -0.37, "PBEsol": -0.34}], "agreement": {"margin": 0.1, "all methods": {"on_each_member's_sign": {"agree": 2, "disagree": 0}, "on_each_pair's_order": {"agree": 1, "disagree": 0}}, "RPBE against r²SCAN": {"on_each_member's_sign": {"agree": 2, "disagree": 0}, "on_each_pair's_order": {"agree": 1, "disagree": 0}, "mean_difference": 0.025, "mean_absolute_difference_as_percent_of_the_mean_size": 8.9, "mean_absolute_difference_in_changes_between_members_as_percent_of_their_mean_size": 4.2}, "PBEsol against r²SCAN": {"on_each_member's_sign": {"agree": 2, "disagree": 0}, "on_each_pair's_order": {"agree": 1, "disagree": 0}, "mean_difference": 0.045, "mean_absolute_difference_as_percent_of_the_mean_size": 16.1, "mean_absolute_difference_in_changes_between_members_as_percent_of_their_mean_size": 12.5}}}]}